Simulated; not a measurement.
{"material": "amorphous Ge₃₉Sn₈Te₅₃", "family": "infrared chalcogenide glasses", "design": {"base": "Te", "second": "Ge", "second_percent": 39, "third": "Sn", "third_percent": 8, "fourth": null, "fourth_percent": 0}, "nominal_atomic_percent": {"Ge": 39.0, "Sn": 8.0, "Te": 53.0}, "method": "One cell of this glass, which learned potentials quenched from the melt and DFT then relaxed. One cell's values scatter about the glass's. The melts were cooled under a load, which was chosen to bring six trial glasses near their measured densities. So fast a quench leaves more disorder than a real glass has, and the composition may really crystallise or unmix. VASP then calculated the cells in r²SCAN+rVV10 at one k-point, without spin. A learned potential proposes how the ions follow a strain or a field, and directions in which it slides are pinned. That can leave one cell's modulus a fifth too high. The moduli are Voigt's averages, an upper bound. Neighbours are counted within 0.4 Å of the sum of their covalent radii but not across four-membered rings, and their means are over the atoms. The mean bond length averages each kind of bond's median. The formation energy is from the elements' crystals and molecules, with no correction. The electrons' responses are plain r²SCAN's. The spectrum is of independent electrons on a finer mesh, with the empty bands raised by HSE06's shift. Tauc's line is fitted where α is 100,000 to 400,000 per cm. The index is at 1550 nm, from that spectrum alone. The index leaves out the defects' absorption, below the Tauc gap or under 0.25 eV in r²SCAN. A nearly gapless cell's index can be a fifth from the others'.", "check_against_measurements": {"summary": "Against measurements on chalcogenide films and glasses, this method's mean error, and its root-mean-square error in a change, were: density 3% low and 4% (32 cases, and 1 with no value); Young's modulus 14% low and 20% (32 cases); index 7% high and 11% (18 cases); dielectric constant κ 4% high and 24% (8 cases, and 2 with no value); Tauc gap 22% low and 29% (27 cases). Over amorphous materials of all sorts, they were 1% high and 2% for 50 bond lengths, and 1% high and 13% for 53 coordination numbers. Between like materials the Tauc gap did no better than predicting no change. There were too few cases to judge dielectric constant κ. No formation energy or thermal conductivity was compared.", "properties": {"density": {"bar": "met", "least_change_taken_as_resolved": "10%"}, "Young's modulus": {"bar": "missed, with an error in a change of 20%, against a bar of 13% and 44% for predicting no change", "least_change_taken_as_resolved": "22%"}, "refractive index": {"bar": "missed, with an error in a change of 11%, against a bar of 3.5% and 22% for predicting no change", "least_change_taken_as_resolved": "13%"}, "mean bond length": {"bar": "missed, with an error in a change of 2.7% among films, against a bar of 2% and 22% for predicting no change", "least_change_taken_as_resolved": "4%"}, "mean coordination number": {"bar": "missed, with an error in a change of 13% (15% among films), against a bar of 10% and 69% for predicting no change", "least_change_taken_as_resolved": "17%"}}, "failed": {"Tauc gap, between like materials": "an error in a change of 29%, against a bar of 9% and 24% for predicting no change"}}, "atoms_in_the_cell": {"Ge": 39, "Sn": 8, "Te": 53}, "density_g_per_cm3": 5.713, "youngs_modulus_gpa": 33.825, "mean_coordination": 2.96, "mean_bond_length_angstrom": 2.762, "formation_energy_ev_per_atom": 0.018, "refractive_index": 4.676, "bulk_modulus_gpa": 25.151, "shear_modulus_gpa": 13.256, "hse06_gap_between_levels_at_gamma_ev": 0.295, "failures": ["It gave no response to a field. Its gap in r²SCAN is under 0.25 eV, which is too narrow for a finite field."], "structure_from_the_learned_potential": {"cubic_cell_side_angstrom": 14.57, "positions_angstrom": {"Ge": [[1.843, 3.839, 8.126], [4.798, 14.48, 6.041], [12.121, 5.871, 14.02], [8.03, 9.686, 6.82], [2.428, 10.809, 4.153], [2.175, 7.554, 10.605], [2.81, 0.69, 4.035], [2.698, 12.192, 8.334], [9.038, 4.617, 8.682], [4.961, 0.377, 13.154], [6.171, 9.557, 10.446], [14.184, 0.05, 9.605], [9.969, 11.703, 10.369], [3.422, 6.128, 5.322], [3.479, 1.758, 9.43], [8.96, 9.391, 3.087], [12.916, 9.333, 13.049], [6.739, 7.485, 7.148], [14.454, 5.336, 4.954], [5.108, 2.609, 6.102], [12.994, 0.999, 2.941], [12.413, 3.365, 2.514], [12.334, 3.077, 10.93], [3.379, 13.684, 0.133], [3.639, 11.353, 13.686], [10.506, 12.975, 3.352], [12.144, 10.895, 2.836], [0.856, 1.225, 2.399], [0.215, 9.017, 11.286], [1.802, 7.328, 14.123], [6.406, 7.963, 14.383], [6.62, 5.942, 3.59], [7.463, 12.17, 13.731], [2.003, 7.584, 6.666], [13.716, 12.029, 10.271], [13.395, 9.486, 0.932], [9.052, 0.839, 9.097], [3.398, 9.181, 2.477], [2.203, 4.612, 3.64]], "Sn": [[5.118, 5.226, 11.875], [7.799, 2.688, 5.641], [0.871, 2.424, 13.11], [10.377, 8.442, 9.744], [13.637, 12.35, 5.97], [6.551, 3.832, 1.016], [10.102, 1.232, 13.689], [7.821, 14.088, 3.004]], "Te": [[13.668, 5.086, 12.052], [1.944, 0.385, 11.085], [10.751, 7.813, 12.875], [3.921, 8.111, 12.495], [12.138, 11.743, 12.44], [13.396, 9.509, 9.14], [5.364, 10.414, 1.168], [1.432, 9.853, 0.584], [11.257, 6.022, 8.493], [12.873, 1.029, 12.418], [2.18, 4.942, 10.704], [5.441, 2.204, 11.264], [0.876, 14.367, 0.122], [0.868, 2.847, 5.413], [11.887, 4.735, 4.639], [4.503, 4.91, 7.392], [9.946, 10.789, 1.157], [10.618, 10.345, 6.633], [4.123, 11.605, 6.001], [9.713, 2.966, 10.957], [11.759, 14.023, 1.22], [7.703, 5.433, 13.33], [4.439, 2.868, 3.547], [8.274, 7.238, 1.835], [5.114, 8.021, 4.6], [11.184, 8.727, 4.437], [3.557, 6.454, 1.428], [7.496, 14.261, 5.944], [8.405, 5.942, 5.69], [3.794, 4.096, 14.328], [4.747, 14.062, 8.664], [11.058, 13.596, 8.72], [0.615, 9.266, 5.275], [13.521, 2.64, 8.669], [0.253, 3.697, 1.411], [7.015, 1.045, 0.084], [11.971, 0.113, 5.158], [3.361, 8.714, 8.58], [10.627, 4.086, 0.659], [1.49, 11.285, 11.446], [0.605, 12.56, 3.473], [8.91, 2.293, 3.088], [7.875, 9.698, 12.625], [7.377, 11.366, 8.692], [13.337, 6.944, 1.537], [10.122, 2.563, 7.225], [8.879, 13.638, 11.923], [5.413, 12.585, 11.977], [4.346, 13.614, 2.537], [0.1, 6.08, 7.592], [7.413, 7.206, 9.801], [0.998, 14.085, 7.285], [7.281, 10.759, 4.483]]}}, "structure_relaxed_by_dft": {"cubic_cell_side_angstrom": 14.526, "positions_angstrom": {"Ge": [[2.036, 3.867, 8.118], [4.694, 14.121, 6.012], [12.101, 5.917, 14.021], [8.003, 9.651, 6.876], [2.341, 10.646, 4.044], [2.316, 7.695, 10.659], [2.686, 0.592, 4.15], [2.409, 11.897, 8.193], [8.945, 4.762, 8.426], [4.699, 0.982, 12.859], [6.129, 9.645, 10.478], [14.112, 0.221, 9.59], [10.016, 11.686, 10.441], [3.502, 6.117, 5.299], [3.541, 1.648, 9.041], [9.061, 9.319, 3.056], [12.843, 9.424, 12.995], [6.633, 7.532, 7.244], [14.512, 5.331, 5.044], [4.98, 2.452, 6.231], [12.818, 0.943, 2.922], [12.376, 3.37, 2.557], [12.305, 3.187, 10.971], [3.553, 13.765, 0.076], [3.594, 11.412, 13.554], [10.311, 12.759, 3.043], [12.309, 10.99, 2.832], [0.763, 1.08, 2.432], [0.33, 9.137, 11.357], [1.726, 7.403, 14.078], [6.451, 7.984, 14.406], [6.813, 5.793, 3.639], [7.266, 12.247, 13.695], [2.119, 7.617, 6.698], [13.607, 12.029, 10.018], [13.323, 9.56, 0.915], [9.069, 0.944, 9.169], [3.506, 8.934, 2.433], [2.275, 4.538, 3.686]], "Sn": [[5.132, 4.979, 11.901], [7.683, 2.343, 5.676], [0.801, 2.432, 13.194], [10.243, 8.388, 9.718], [13.333, 12.4, 6.122], [6.407, 3.638, 1.169], [9.889, 1.36, 13.534], [7.538, 14.006, 2.755]], "Te": [[13.749, 5.141, 12.117], [1.995, 0.674, 11.011], [10.704, 7.815, 12.838], [3.954, 8.304, 12.608], [12.206, 11.875, 12.375], [13.426, 9.377, 9.182], [5.411, 10.306, 1.129], [1.394, 9.932, 0.615], [11.267, 6.053, 8.47], [12.732, 1.085, 12.439], [2.312, 5.073, 10.708], [5.733, 2.392, 10.451], [0.958, 14.245, 0.151], [1.064, 2.84, 5.588], [11.935, 4.752, 4.725], [4.611, 4.896, 7.37], [9.854, 10.791, 1.07], [10.616, 10.263, 6.708], [4.09, 11.392, 5.954], [9.658, 3.14, 10.93], [11.58, 14.041, 1.071], [7.736, 5.084, 13.504], [4.411, 2.643, 3.58], [8.422, 7.131, 1.82], [5.259, 7.901, 4.466], [11.318, 8.787, 4.44], [3.467, 6.414, 1.424], [7.429, 13.983, 5.777], [8.519, 6.172, 5.797], [3.782, 3.42, 14.088], [4.544, 13.662, 8.649], [11.092, 13.61, 8.774], [0.566, 9.176, 5.339], [13.496, 2.782, 8.692], [0.328, 3.634, 1.526], [6.881, 0.954, 14.501], [11.812, 0.179, 5.162], [3.551, 8.766, 8.615], [10.569, 4.099, 0.677], [1.577, 11.496, 11.279], [0.301, 12.371, 3.501], [8.662, 2.264, 3.032], [7.844, 9.744, 12.645], [7.441, 11.4, 8.748], [13.294, 7.036, 1.574], [10.061, 2.557, 7.155], [8.759, 13.626, 11.847], [5.314, 12.47, 11.835], [4.259, 13.419, 2.599], [0.295, 6.04, 7.719], [7.369, 7.177, 9.855], [0.891, 14.087, 7.238], [7.318, 10.647, 4.449]]}}, "run_times": ["melt and quench on a learned NEP in LAMMPS, and an anneal on PET-MAD-S 1.6, 6 runs (100 atoms): 862 to 1,307 s each on 4 vCPUs (AMD EPYC, Intel Xeon).", "r²SCAN+rVV10 relaxation in VASP, 6 runs (100 atoms): 350 to 1,597 s each on 16 vCPUs (AMD EPYC, Intel Xeon).", "a step, with no result, 4 runs: 56 to 72 s each on 16 vCPUs (Intel Xeon).", "r²SCAN+rVV10 elastic constants in VASP, 6 runs (100 atoms): 606 to 1,033 s each on 16 vCPUs (AMD EPYC, Intel Xeon).", "HSE06 levels in VASP, 4 runs (100 atoms): 178 to 338 s each on 16 vCPUs (AMD EPYC, Intel Xeon).", "r²SCAN optical spectrum in VASP, 4 runs (100 atoms): 369 to 575 s each on 16 vCPUs (AMD EPYC, Intel Xeon)."]}